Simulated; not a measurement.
{"material": "amorphous Ta₀.₉Al₀.₁O₂.₄ on monolayer WSe₂", "family": "amorphous insulators on monolayer channels", "design": {"channel": "WSe2", "host": "Ta", "guest": "Al", "share": 0.1, "nitrogen": 0}, "what": "one periodic stack of amorphous Ta₀.₉Al₀.₁O₂.₄ and monolayer WSe₂, with two interfaces", "formula": "Al3Ta31W12H8O86Se24", "method": "A stack is periodic, with one perfect trigonal prismatic sheet of 12 formula units between the two faces of a film of the insulator. The film was melted and quenched alone by the learned potential PET-MAD, with every mass set to 25 u, and four hydrogens on each face, which extra anions balance (two H₂O in an oxide). Restraints kept it within 21 Å, the anions apart, and each hydrogen on an anion near its face. That potential, with D3's dispersion, laid the sheet on the film and set the stack's height. Then r²SCAN+rVV10 relaxed its atoms for up to about eight steps at Γ, and r²SCAN at one other k-point lined up the sheet and the film's middle by the potentials at their atoms. The insulator's edges are medians over 6 cells of the glass alone, which PET-MAD quenched and r²SCAN relaxed. They are from PBE0 with 1/ε∞ of exact exchange, in one snapshot of PET-MAD's zero-point and 300 K vibrations. The sheet is cut from the 2H crystal, as r²SCAN+rVV10 relaxes that. Its edges are the free sheet's in HSE06, each moved as spin–orbit coupling moves r²SCAN's. The code is our DFT code, but for the crystal, the spin–orbit shifts and the glass's ε∞, which are VASP's.", "check_against_measurements": {"summary": "This method failed its check, against 20 barriers for holes by photoemission on MoS₂ and WS₂ of one or more layers. A change of insulator was 1.31 eV off (root mean square), where 0.5 was allowed and predicting no change gives 1.28. The values were 1.0 eV off, and the worst, one each of TiO₂ and ZnO, 2.5 eV. Three changes of channel on silica were 0.95 eV off, against 0.57. Six conduction edges by internal photoemission were from 0.4 eV too low to 1.4 eV too high. These figures are from before hydrogen was tethered to the anions in the melt. The channel's gap, which the barrier for electrons subtracts, is unchecked, as are the density, the permittivity and the bonds.", "properties": {}}, "caveats": ["The barriers rest on the dipoles of the film's faces, which the potential and the assumed amount of hydrogen set, and the standard errors leave that out. The potential feels no long-range field, and nothing keeps a film unpolarised. So a stack's barriers are for the film's middle, between faces whose own can differ by 2 eV. An insulator that is grown on a sheet may meet it quite differently, and its screening of the sheet's gap isn't included.", "A stack has a gap if r²SCAN gives it over 0.3 eV at its one k-point. The others are averaged in, and the mean is unsound if they are the majority.", "By our own rule, a cell is partly crystallised if its cations' strongest Bragg peak is over half a perfect crystal's. Glassy ones have 0.15 to 0.4 of it, and some lie between.", "The hybrid's gaps of these glasses can miss those of real films by about 2 eV either way. Silica's is 9.9 eV against a measured 8.9 (Afanas'ev and Stesmans, 2000).", "The quick quench leaves defects in some films, such as molecules of water, or silicon with under four anions."], "this_stack": {"electron_barrier_ev": 0.818, "hole_barrier_ev": 3.171, "r2scan_gap_at_one_k_point_ev": 2.243}, "mean_of_all_stacks": {"electron_barrier_ev": 0.254, "hole_barrier_ev": 3.731, "percent_with_a_gap": 100.0}, "partly_crystallised": false, "strongest_bragg_peak_of_the_cations": 0.213, "closest_pair_across_without_hydrogen": {"atoms": "Se–O", "angstrom": 3.01}, "hydrogens_on_no_anion": 0, "oxygens_with_two_or_more_hydrogens": 2, "quench_ps": 14.1, "structure_from_learned_potential": {"lattice_angstrom": [[11.424, 0.0, 0.0], [-5.712, 9.894, 0.0], [0.0, 0.0, 26.581]], "sites_fractional": [["W", 0.1459, 0.6518, 0.0547], ["Se", 0.8134, 0.3192, 0.992], ["Se", 0.8125, 0.3182, 0.1176], ["W", 0.3134, 0.9849, 0.0541], ["Se", 0.9789, 0.6507, 0.9919], ["Se", 0.9795, 0.6525, 0.1172], ["W", 0.1453, 0.1524, 0.0541], ["Se", 0.8112, 0.818, 0.9921], ["Se", 0.813, 0.8189, 0.1174], ["W", 0.3125, 0.4853, 0.055], ["Se", 0.9788, 0.1521, 0.9919], ["Se", 0.9797, 0.1523, 0.1172], ["W", 0.4796, 0.8186, 0.0549], ["Se", 0.1463, 0.4852, 0.9921], ["Se", 0.1459, 0.4854, 0.1174], ["W", 0.4784, 0.3174, 0.055], ["Se", 0.146, 0.985, 0.9917], ["Se", 0.1438, 0.9837, 0.1152], ["W", 0.6459, 0.6528, 0.0554], ["Se", 0.3132, 0.3191, 0.9922], ["Se", 0.3118, 0.3176, 0.1171], ["W", 0.8124, 0.9853, 0.0547], ["Se", 0.4798, 0.6517, 0.9925], ["Se", 0.4789, 0.6517, 0.1177], ["W", 0.6472, 0.1518, 0.0544], ["Se", 0.3131, 0.818, 0.992], ["Se", 0.3127, 0.8191, 0.1172], ["W", 0.8137, 0.4852, 0.0551], ["Se", 0.48, 0.1522, 0.9919], ["Se", 0.4808, 0.1516, 0.1164], ["W", 0.9774, 0.8169, 0.0539], ["Se", 0.6454, 0.4845, 0.9939], ["Se", 0.6455, 0.4847, 0.1176], ["W", 0.9791, 0.3187, 0.0547], ["Se", 0.6461, 0.9845, 0.9919], ["Se", 0.6462, 0.9854, 0.1175], ["O", 0.1414, 0.3463, 0.6824], ["Ta", 0.3346, 0.0981, 0.7141], ["Ta", 0.9559, 0.8079, 0.522], ["O", 0.4249, 0.7795, 0.8038], ["O", 0.6056, 0.4434, 0.7586], ["O", 0.4632, 0.5854, 0.7647], ["O", 0.0402, 0.6622, 0.6678], ["O", 0.7081, 0.0646, 0.6926], ["O", 0.5715, 0.0162, 0.4556], ["O", 0.3618, 0.2009, 0.7728], ["Ta", 0.4964, 0.5676, 0.4597], ["O", 0.6854, 0.9561, 0.7929], ["Ta", 0.4785, 0.9136, 0.3086], ["O", 0.8557, 0.919, 0.2725], ["O", 0.0707, 0.9464, 0.5689], ["Ta", 0.5752, 0.7695, 0.7634], ["Ta", 0.372, 0.9545, 0.5923], ["O", 0.9339, 0.6656, 0.4081], ["O", 0.796, 0.7133, 0.5765], ["Ta", 0.7466, 0.7643, 0.6391], ["Ta", 0.6959, 0.5696, 0.818], ["Ta", 0.3968, 0.1787, 0.2821], ["O", 0.3834, 0.3227, 0.3285], ["O", 0.2165, 0.5818, 0.7366], ["Ta", 0.3451, 0.2234, 0.3975], ["O", 0.272, 0.0154, 0.6349], ["O", 0.0014, 0.4029, 0.6213], ["Ta", 0.2806, 0.6144, 0.359], ["O", 0.3811, 0.5748, 0.5207], ["Ta", 0.7151, 0.5035, 0.551], ["Ta", 0.574, 0.8981, 0.6509], ["Ta", 0.7685, 0.116, 0.757], ["O", 0.8611, 0.6042, 0.5072], ["O", 0.4533, 0.8339, 0.3761], ["O", 0.6144, 0.0809, 0.3364], ["O", 0.6576, 0.591, 0.4293], ["O", 0.3022, 0.728, 0.3038], ["O", 0.1849, 0.674, 0.4065], ["O", 0.1047, 0.5504, 0.5118], ["Ta", 0.5829, 0.4199, 0.6804], ["O", 0.4391, 0.8197, 0.5948], ["O", 0.5858, 0.8649, 0.2722], ["O", 0.9272, 0.4484, 0.4462], ["Ta", 0.0458, 0.6403, 0.4502], ["O", 0.5918, 0.621, 0.2514], ["Ta", 0.4336, 0.5133, 0.5818], ["O", 0.7202, 0.912, 0.6133], ["Ta", 0.2619, 0.6598, 0.5492], ["Ta", 0.0355, 0.0159, 0.3333], ["O", 0.6838, 0.7215, 0.3413], ["O", 0.306, 0.0751, 0.2089], ["O", 0.0373, 0.1398, 0.6195], ["O", 0.8122, 0.4796, 0.6022], ["O", 0.9319, 0.8738, 0.6607], ["O", 0.1823, 0.0638, 0.2909], ["O", 0.9797, 0.1448, 0.3338], ["O", 0.2278, 0.3595, 0.7867], ["Al", 0.8027, 0.4055, 0.7586], ["Al", 0.9857, 0.2858, 0.3632], ["O", 0.2648, 0.5371, 0.6003], ["O", 0.4966, 0.2219, 0.6837], ["Ta", 0.487, 0.8311, 0.4465], ["Ta", 0.7773, 0.6469, 0.3736], ["O", 0.7553, 0.6138, 0.8854], ["Ta", 0.5754, 0.1786, 0.4789], ["O", 0.3546, 0.7852, 0.4956], ["O", 0.0577, 0.4496, 0.8213], ["O", 0.6707, 0.8182, 0.7008], ["O", 0.8545, 0.3122, 0.3411], ["Ta", 0.1057, 0.3854, 0.7443], ["Ta", 0.4066, 0.3913, 0.7766], ["Ta", 0.2961, 0.7605, 0.7584], ["O", 0.3134, 0.9314, 0.735], ["O", 0.052, 0.3021, 0.5391], ["O", 0.7199, 0.239, 0.7809], ["O", 0.4503, 0.0611, 0.5372], ["O", 0.7107, 0.7302, 0.795], ["O", 0.979, 0.2495, 0.4291], ["O", 0.6023, 0.773, 0.4672], ["O", 0.5144, 0.027, 0.6399], ["O", 0.1715, 0.0931, 0.7001], ["O", 0.5887, 0.2673, 0.2823], ["O", 0.7106, 0.6143, 0.6785], ["O", 0.4029, 0.0012, 0.273], ["O", 0.4095, 0.3192, 0.2372], ["O", 0.389, 0.3907, 0.4319], ["O", 0.9525, 0.4209, 0.7276], ["O", 0.1605, 0.1024, 0.3904], ["O", 0.4542, 0.8049, 0.7096], ["O", 0.9393, 0.8352, 0.3501], ["O", 0.769, 0.2188, 0.5021], ["Al", 0.6814, 0.7832, 0.2823], ["O", 0.2105, 0.7784, 0.5784], ["O", 0.8986, 0.8794, 0.4784], ["O", 0.4087, 0.1671, 0.4531], ["O", 0.7506, 0.4109, 0.6961], ["O", 0.5591, 0.4411, 0.6085], ["Ta", 0.0893, 0.0144, 0.6349], ["O", 0.4021, 0.5626, 0.3291], ["O", 0.4162, 0.3987, 0.7016], ["O", 0.2909, 0.3353, 0.5943], ["Ta", 0.9472, 0.3224, 0.4853], ["O", 0.6302, 0.3371, 0.5199], ["O", 0.9559, 0.2012, 0.7619], ["O", 0.5079, 0.4524, 0.839], ["O", 0.1013, 0.8013, 0.4882], ["Ta", 0.9269, 0.4904, 0.658], ["O", 0.4223, 0.1446, 0.3553], ["O", 0.6503, 0.268, 0.4164], ["O", 0.8403, 0.5405, 0.799], ["O", 0.5606, 0.5305, 0.5252], ["O", 0.7239, 0.4793, 0.3449], ["O", 0.1329, 0.4431, 0.3517], ["O", 0.1462, 0.7197, 0.8028], ["O", 0.2958, 0.4838, 0.2345], ["O", 0.5384, 0.6619, 0.623], ["Ta", 0.4301, 0.4751, 0.274], ["Ta", 0.1178, 0.3299, 0.6062], ["Ta", 0.6796, 0.2737, 0.3456], ["O", 0.3809, 0.6204, 0.4237], ["H", 0.272, 0.5506, 0.2445], ["H", 0.293, 0.9865, 0.2178], ["H", 0.2175, 0.0667, 0.2088], ["H", 0.8542, 0.9951, 0.2576], ["H", 0.0552, 0.7022, 0.797], ["H", 0.7078, 0.5776, 0.9167], ["H", 0.1066, 0.4384, 0.8486], ["H", 0.0839, 0.546, 0.8207]]}, "structure_after_r2scan": {"lattice_angstrom": [[11.424, 0.0, 0.0], [-5.712, 9.894, 0.0], [0.0, 0.0, 26.581]], "sites_fractional": [["W", 0.1247, 0.6296, 0.0527], ["Se", 0.7921, 0.2965, 0.9895], ["Se", 0.7914, 0.2955, 0.1155], ["W", 0.2923, 0.9628, 0.0524], ["Se", 0.9582, 0.6287, 0.9896], ["Se", 0.9577, 0.6291, 0.1156], ["W", 0.1246, 0.13, 0.0523], ["Se", 0.7903, 0.7958, 0.9897], ["Se", 0.7911, 0.7958, 0.1158], ["W", 0.2918, 0.4624, 0.0529], ["Se", 0.9576, 0.1292, 0.9897], ["Se", 0.9581, 0.1294, 0.1154], ["W", 0.4578, 0.7955, 0.0528], ["Se", 0.1253, 0.4629, 0.99], ["Se", 0.1247, 0.4626, 0.1155], ["W", 0.4569, 0.2946, 0.0528], ["Se", 0.1243, 0.9622, 0.9897], ["Se", 0.1227, 0.961, 0.114], ["W", 0.6243, 0.6299, 0.0531], ["Se", 0.2914, 0.2961, 0.9896], ["Se", 0.291, 0.2955, 0.1157], ["W", 0.7914, 0.9623, 0.0527], ["Se", 0.4579, 0.6292, 0.9899], ["Se", 0.4577, 0.6292, 0.116], ["W", 0.6256, 0.1296, 0.0521], ["Se", 0.2916, 0.7957, 0.9898], ["Se", 0.2915, 0.7963, 0.1157], ["W", 0.792, 0.4624, 0.0528], ["Se", 0.4582, 0.1292, 0.9894], ["Se", 0.4604, 0.1295, 0.1149], ["W", 0.9561, 0.7942, 0.0522], ["Se", 0.6239, 0.462, 0.991], ["Se", 0.6242, 0.462, 0.1156], ["W", 0.9579, 0.2959, 0.0526], ["Se", 0.6245, 0.9617, 0.9897], ["Se", 0.6249, 0.9629, 0.1154], ["O", 0.1541, 0.3589, 0.6817], ["Ta", 0.3423, 0.1134, 0.7159], ["Ta", 0.9662, 0.8225, 0.5229], ["O", 0.437, 0.7904, 0.8038], ["O", 0.6184, 0.4564, 0.7594], ["O", 0.482, 0.6026, 0.7615], ["O", 0.0554, 0.6712, 0.6656], ["O", 0.7318, 0.0912, 0.6939], ["O", 0.5645, 0.0192, 0.4489], ["O", 0.3699, 0.2157, 0.7751], ["Ta", 0.5026, 0.5743, 0.46], ["O", 0.7007, 0.9749, 0.7931], ["Ta", 0.4716, 0.908, 0.3075], ["O", 0.8556, 0.9091, 0.2764], ["O", 0.0835, 0.9576, 0.5703], ["Ta", 0.5908, 0.7872, 0.7642], ["Ta", 0.3875, 0.9786, 0.5946], ["O", 0.9272, 0.6336, 0.4081], ["O", 0.8044, 0.7232, 0.5763], ["Ta", 0.7514, 0.7734, 0.6382], ["Ta", 0.7097, 0.5857, 0.8176], ["Ta", 0.3931, 0.1769, 0.2817], ["O", 0.3759, 0.3205, 0.328], ["O", 0.2314, 0.5986, 0.7348], ["Ta", 0.3459, 0.2292, 0.3974], ["O", 0.2877, 0.0395, 0.6369], ["O", 0.0063, 0.4062, 0.6211], ["Ta", 0.276, 0.6113, 0.3602], ["O", 0.3941, 0.585, 0.5216], ["Ta", 0.7243, 0.51, 0.55], ["Ta", 0.5948, 0.9287, 0.6536], ["Ta", 0.7879, 0.1375, 0.7593], ["O", 0.8731, 0.6175, 0.5079], ["O", 0.4437, 0.8289, 0.3748], ["O", 0.6068, 0.0742, 0.3364], ["O", 0.665, 0.5905, 0.4325], ["O", 0.2923, 0.7215, 0.3045], ["O", 0.1845, 0.6673, 0.4123], ["O", 0.1277, 0.5952, 0.5205], ["Ta", 0.5948, 0.43, 0.6806], ["O", 0.4497, 0.8366, 0.6023], ["O", 0.5824, 0.8584, 0.2739], ["O", 0.9404, 0.4392, 0.4638], ["Ta", 0.047, 0.6384, 0.4563], ["O", 0.5865, 0.6175, 0.2527], ["Ta", 0.4411, 0.5148, 0.5815], ["O", 0.7263, 0.9227, 0.6128], ["Ta", 0.2851, 0.6839, 0.5544], ["Ta", 0.0347, 0.0104, 0.336], ["O", 0.6843, 0.7135, 0.3428], ["O", 0.2961, 0.0731, 0.2095], ["O", 0.0395, 0.1487, 0.6202], ["O", 0.8214, 0.4897, 0.6021], ["O", 0.9387, 0.8843, 0.6598], ["O", 0.1814, 0.0549, 0.2948], ["O", 0.9842, 0.1428, 0.3313], ["O", 0.2437, 0.3809, 0.7866], ["Al", 0.8182, 0.4231, 0.759], ["Al", 0.9792, 0.2784, 0.3604], ["O", 0.2747, 0.5419, 0.6008], ["O", 0.5105, 0.233, 0.688], ["Ta", 0.4904, 0.8338, 0.4445], ["Ta", 0.7779, 0.6386, 0.3753], ["O", 0.7619, 0.6119, 0.8857], ["Ta", 0.5772, 0.1809, 0.4771], ["O", 0.3783, 0.8013, 0.4993], ["O", 0.0712, 0.4663, 0.8206], ["O", 0.6837, 0.8354, 0.7006], ["O", 0.8482, 0.305, 0.338], ["Ta", 0.1205, 0.4021, 0.7435], ["Ta", 0.4197, 0.4067, 0.7772], ["Ta", 0.3099, 0.776, 0.7584], ["O", 0.3237, 0.9481, 0.7365], ["O", 0.0554, 0.3048, 0.5375], ["O", 0.7381, 0.259, 0.7836], ["O", 0.4582, 0.0741, 0.5368], ["O", 0.7244, 0.7492, 0.7976], ["O", 0.9549, 0.2241, 0.4243], ["O", 0.6107, 0.7789, 0.4633], ["O", 0.5424, 0.0597, 0.6375], ["O", 0.1749, 0.1022, 0.7018], ["O", 0.5845, 0.2625, 0.2801], ["O", 0.7168, 0.6254, 0.6788], ["O", 0.3977, 0.9993, 0.2732], ["O", 0.4022, 0.3167, 0.2376], ["O", 0.3951, 0.3985, 0.4308], ["O", 0.9645, 0.4324, 0.7268], ["O", 0.1615, 0.1059, 0.3925], ["O", 0.4711, 0.8304, 0.7108], ["O", 0.9416, 0.832, 0.358], ["O", 0.7517, 0.1883, 0.5054], ["Al", 0.6783, 0.7769, 0.2844], ["O", 0.2309, 0.8073, 0.5801], ["O", 0.9049, 0.8972, 0.4825], ["O", 0.4138, 0.1765, 0.4532], ["O", 0.7641, 0.4265, 0.6967], ["O", 0.5685, 0.4436, 0.6084], ["Ta", 0.0971, 0.0274, 0.6362], ["O", 0.3978, 0.5603, 0.3308], ["O", 0.427, 0.407, 0.7017], ["O", 0.2956, 0.3363, 0.594], ["Ta", 0.9281, 0.2825, 0.4853], ["O", 0.6523, 0.3478, 0.5171], ["O", 0.9745, 0.2195, 0.7642], ["O", 0.5197, 0.4697, 0.8385], ["O", 0.1026, 0.8133, 0.4834], ["Ta", 0.9373, 0.5003, 0.657], ["O", 0.4319, 0.1561, 0.3558], ["O", 0.6602, 0.2719, 0.4161], ["O", 0.8575, 0.5634, 0.7966], ["O", 0.5656, 0.5296, 0.525], ["O", 0.7141, 0.4705, 0.345], ["O", 0.1262, 0.4397, 0.3545], ["O", 0.1598, 0.7335, 0.8025], ["O", 0.2893, 0.4832, 0.2355], ["O", 0.5492, 0.6639, 0.6211], ["Ta", 0.4233, 0.4733, 0.2741], ["Ta", 0.126, 0.3391, 0.6053], ["Ta", 0.6731, 0.2679, 0.344], ["O", 0.3836, 0.6238, 0.425], ["H", 0.2678, 0.5534, 0.2428], ["H", 0.272, 0.9804, 0.217], ["H", 0.2126, 0.0743, 0.205], ["H", 0.861, 0.9855, 0.2588], ["H", 0.0681, 0.7165, 0.7993], ["H", 0.7124, 0.559, 0.9147], ["H", 0.1125, 0.4484, 0.849], ["H", 0.101, 0.5636, 0.8214]]}, "definitions": "The barrier for holes is the channel's valence edge less the insulator's, and that for electrons is the insulator's conduction edge less the channel's. By our own rule, the glass's valence edge passes over one filled level for every 20 anions, which in oxides usually puts it 0.2 to 0.7 eV under the highest, and with nitrogen can put it further. Its conduction edge passes over up to as many empty levels that are spread over fewer than ten atoms.", "run_times": ["r²SCAN and HSE06 on the channel in our DFT code, 2 runs (3 to 12 atoms): 24 to 45 s each on 16 vCPUs (AMD EPYC, Intel Xeon).", "melt, quench and vibrations of the glass with PET-MAD, 6 runs (102 atoms): 797 to 1,451 s each on 4 vCPUs (AMD EPYC, Intel Xeon).", "r²SCAN relaxation of the glass in our DFT code, 6 runs (102 atoms): 92 to 294 s each on 16 vCPUs (AMD EPYC).", "levels of the glass in our DFT code, once with HSE06 and twice with dielectric-dependent PBE0, 6 runs (102 atoms): 207 to 438 s each on 16 vCPUs (AMD EPYC, Intel Xeon).", "melt and quench of the film with PET-MAD, 16 runs (128 atoms): 969 to 3,145 s each on 4 vCPUs (AMD EPYC, Intel Xeon).", "relaxation of the sheet on the film with PET-MAD and D3, 16 runs (164 atoms): 273 to 1,157 s each on 4 vCPUs (AMD EPYC, Intel Xeon).", "r²SCAN+rVV10 relaxation of the stack in our DFT code, 16 runs (164 atoms): 77 to 345 s each on 16 vCPUs (AMD EPYC, Intel Xeon)."]}